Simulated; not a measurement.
{"material": "amorphous Ga₀.₉Al₀.₁O₁.₅ on GaN", "family": "amorphous insulators on GaN and silicon carbide", "design": {"channel": "GaN", "host": "Ga", "guest": "Al", "share": 0.1, "nitrogen": 0}, "what": "one cell of amorphous Ga₀.₉Al₀.₁O₁.₅", "formula": "Al5Ga45O75", "method": "Quenched from the melt with the learned potential PET-MAD, which also gave the vibrations, and relaxed with its cell in r²SCAN (our DFT code). The gap with vibrations is from one snapshot, so its difference from the gap at rest is noisy. A gap is at Γ. It passes over one filled level for every 20 anions, and up to as many empty ones that are spread over fewer than ten atoms. The optical permittivity is from r²SCAN in VASP.", "check_against_measurements": {"summary": "Barriers for holes were compared with 18 photoemission values from three groups, mostly of simple oxides on GaN. A change of insulator within one group's values was 0.63 eV off, against 1.03 eV for predicting no change, but among the metal oxides alone it was hardly better than predicting no change. Barriers for electrons failed the same check (1.6 eV off, no better than no change), and oxynitrides, the interface's own dipole and the other properties are unchecked.", "properties": {"barrier for holes": {"bar": "missed, with an error in a change of 0.63 eV, where 0.5 was allowed and predicting no change gives 1.03", "least_change_taken_as_resolved": "0.65 eV"}}, "failed": {"barrier for electrons": "an error in a change of 1.63 eV, against a bar of 0.50 and 1.60 for predicting no change"}}, "known_limit": "Against 12 measured cases on GaN and SiC, ten of this method's conduction edges were within about 0.8 eV, as often high as low. MgO's was about 3 eV too low, and that of an oxide of Al and Ti 1.5 eV too high. So a change in the barrier for electrons between insulators was no better than predicting none.", "caveats": ["By our own rule, a cell is partly crystallised if its cations' strongest Bragg peak is over half a perfect crystal's. Glassy ones have 0.15 to 0.4 of it, and some lie between.", "The hybrid's gaps of these glasses can miss those of real films by about 2 eV either way. Silica's is 9.9 eV against a measured 8.9 (Afanas'ev and Stesmans, 2000), and MgO's barriers on GaN are 2.3 eV for holes and 0.1 for electrons, against a measured 1.2 and 2.8 (Supardan and colleagues, 2019)."], "quench_ps": 14.7, "partly_crystallised": false, "density_g_cm3": 4.84, "optical_permittivity_zz": 3.353, "gap_ev": {"r2scan": 2.713, "hse06": 3.86, "dielectric_dependent_pbe0": 5.082, "dielectric_dependent_pbe0_with_vibrations": 4.855}, "cations": {"Al": {"anions_around": 4.4, "median_bond_angstrom": 1.784}, "Ga": {"anions_around": 4.444, "median_bond_angstrom": 1.891}}, "largest_force_left_ev_angstrom": 0.049, "structure_from_learned_potential": {"lattice_angstrom": [[11.541, 0.0, 0.0], [0.0, 11.541, 0.0], [0.0, 0.0, 11.541]], "sites_fractional": [["O", 0.7771, 0.3431, 0.1465], ["O", 0.1677, 0.1217, 0.4076], ["O", 0.421, 0.043, 0.5819], ["O", 0.1397, 0.613, 0.758], ["Ga", 0.9153, 0.3581, 0.7568], ["O", 0.5745, 0.448, 0.1028], ["Ga", 0.0323, 0.1294, 0.6746], ["O", 0.9785, 0.7143, 0.6466], ["Al", 0.7162, 0.8701, 0.1501], ["O", 0.5294, 0.3197, 0.6204], ["O", 0.4168, 0.8521, 0.0829], ["O", 0.5, 0.1203, 0.775], ["Ga", 0.5362, 0.5905, 0.8431], ["O", 0.2801, 0.2109, 0.8367], ["Ga", 0.7979, 0.2773, 0.0033], ["O", 0.2057, 0.4119, 0.8634], ["Ga", 0.0162, 0.7127, 0.8116], ["Al", 0.1653, 0.9891, 0.3337], ["Ga", 0.0968, 0.9685, 0.8801], ["Ga", 0.7066, 0.494, 0.4026], ["Ga", 0.5986, 0.6711, 0.5424], ["Ga", 0.0243, 0.1759, 0.133], ["Ga", 0.1177, 0.643, 0.1023], ["Ga", 0.721, 0.5022, 0.134], ["O", 0.8931, 0.3445, 0.9076], ["Ga", 0.2616, 0.0776, 0.5463], ["Ga", 0.2514, 0.8034, 0.7472], ["O", 0.6118, 0.9819, 0.1939], ["Al", 0.2586, 0.3639, 0.4871], ["O", 0.9903, 0.9235, 0.9986], ["O", 0.1614, 0.0436, 0.6641], ["Ga", 0.5352, 0.295, 0.0779], ["O", 0.8491, 0.7228, 0.8361], ["O", 0.3664, 0.9188, 0.7785], ["Ga", 0.2579, 0.3049, 0.9678], ["O", 0.6438, 0.2334, 0.9688], ["Ga", 0.2501, 0.5673, 0.8764], ["Ga", 0.6202, 0.1064, 0.8731], ["O", 0.4959, 0.8061, 0.5589], ["O", 0.8737, 0.7446, 0.4024], ["O", 0.4729, 0.6147, 0.9871], ["O", 0.9519, 0.1694, 0.5324], ["Ga", 0.6771, 0.8708, 0.8677], ["Ga", 0.5346, 0.7039, 0.2722], ["O", 0.0256, 0.6636, 0.9689], ["O", 0.1695, 0.221, 0.0737], ["O", 0.4278, 0.5827, 0.2372], ["O", 0.9191, 0.5113, 0.7122], ["O", 0.6932, 0.5218, 0.5595], ["O", 0.2475, 0.5597, 0.0463], ["O", 0.4013, 0.7867, 0.3257], ["Ga", 0.3538, 0.8111, 0.4794], ["Ga", 0.8843, 0.0295, 0.9432], ["O", 0.2696, 0.2416, 0.5833], ["O", 0.9897, 0.0733, 0.8223], ["O", 0.7657, 0.8474, 0.004], ["O", 0.2534, 0.93, 0.4542], ["O", 0.398, 0.1097, 0.0287], ["O", 0.0223, 0.5636, 0.4733], ["Ga", 0.724, 0.9644, 0.5775], ["O", 0.3937, 0.5536, 0.7744], ["Ga", 0.8188, 0.276, 0.2824], ["Ga", 0.3092, 0.832, 0.2006], ["Ga", 0.8637, 0.7023, 0.0048], ["O", 0.0534, 0.2871, 0.7098], ["Ga", 0.8672, 0.9109, 0.3755], ["O", 0.5399, 0.1492, 0.4261], ["O", 0.572, 0.4226, 0.3532], ["Al", 0.8753, 0.7646, 0.5537], ["O", 0.8753, 0.9195, 0.5486], ["O", 0.104, 0.8455, 0.7856], ["O", 0.2322, 0.0017, 0.9475], ["O", 0.0308, 0.9118, 0.3347], ["O", 0.2312, 0.4506, 0.6198], ["O", 0.8876, 0.1482, 0.0525], ["O", 0.3875, 0.3586, 0.0439], ["Ga", 0.7964, 0.2233, 0.5244], ["O", 0.7978, 0.5375, 0.2742], ["Ga", 0.5059, 0.2767, 0.3421], ["Ga", 0.0478, 0.223, 0.4121], ["Ga", 0.0027, 0.8884, 0.1669], ["Ga", 0.7917, 0.6119, 0.7314], ["O", 0.7991, 0.3525, 0.4221], ["O", 0.5581, 0.7553, 0.845], ["O", 0.778, 0.573, 0.0118], ["Ga", 0.3589, 0.0719, 0.8566], ["Ga", 0.0501, 0.5691, 0.6259], ["O", 0.2903, 0.7301, 0.8848], ["Ga", 0.9189, 0.6436, 0.2878], ["O", 0.7766, 0.1416, 0.3557], ["O", 0.3693, 0.3443, 0.383], ["Ga", 0.2432, 0.0707, 0.0937], ["O", 0.0619, 0.5686, 0.2434], ["O", 0.6398, 0.919, 0.7072], ["O", 0.7582, 0.0294, 0.8528], ["Ga", 0.3346, 0.5747, 0.6247], ["Ga", 0.4115, 0.5142, 0.0934], ["O", 0.9773, 0.2455, 0.2677], ["Ga", 0.2159, 0.3161, 0.7244], ["O", 0.123, 0.3604, 0.4139], ["O", 0.692, 0.1198, 0.5946], ["Ga", 0.5288, 0.1648, 0.5984], ["O", 0.6391, 0.7439, 0.1681], ["O", 0.2914, 0.9903, 0.229], ["Ga", 0.6538, 0.4026, 0.6575], ["O", 0.565, 0.9701, 0.9466], ["Ga", 0.4241, 0.5029, 0.3799], ["O", 0.541, 0.2059, 0.2054], ["O", 0.7397, 0.7224, 0.6192], ["O", 0.6951, 0.9318, 0.4197], ["Ga", 0.4308, 0.7682, 0.9493], ["O", 0.6265, 0.6517, 0.3891], ["O", 0.8403, 0.9315, 0.2169], ["Ga", 0.4951, 0.9985, 0.0888], ["Al", 0.1202, 0.5107, 0.3741], ["O", 0.7879, 0.3113, 0.6679], ["O", 0.2805, 0.7298, 0.6056], ["O", 0.2643, 0.5309, 0.4162], ["Ga", 0.6396, 0.0595, 0.336], ["O", 0.4594, 0.5741, 0.5268], ["O", 0.1636, 0.7886, 0.1588], ["O", 0.6615, 0.5189, 0.7791], ["O", 0.9317, 0.7359, 0.1557], ["O", 0.0928, 0.0376, 0.1724], ["Ga", 0.4849, 0.9229, 0.6715]]}, "structure_after_r2scan": {"lattice_angstrom": [[11.194, 0.083, -0.165], [0.083, 12.046, 0.037], [-0.165, 0.037, 11.381]], "sites_fractional": [["O", 0.7963, 0.3467, 0.1401], ["O", 0.1699, 0.1212, 0.4036], ["O", 0.4275, 0.0427, 0.5709], ["O", 0.1433, 0.6147, 0.7588], ["Ga", 0.9183, 0.3616, 0.7584], ["O", 0.5754, 0.4295, 0.1018], ["Ga", 0.0453, 0.1383, 0.6873], ["O", 0.9764, 0.7083, 0.6439], ["Al", 0.7124, 0.8751, 0.1475], ["O", 0.5353, 0.3167, 0.6092], ["O", 0.4078, 0.8533, 0.079], ["O", 0.4865, 0.1217, 0.7653], ["Ga", 0.5498, 0.5918, 0.8538], ["O", 0.2854, 0.2197, 0.8398], ["Ga", 0.7894, 0.2741, 0.9987], ["O", 0.2127, 0.4164, 0.8656], ["Ga", 0.0139, 0.7108, 0.8125], ["Al", 0.164, 0.9923, 0.3292], ["Ga", 0.1023, 0.9565, 0.889], ["Ga", 0.7221, 0.4936, 0.4058], ["Ga", 0.5949, 0.6741, 0.5383], ["Ga", 0.0204, 0.1745, 0.1352], ["Ga", 0.1202, 0.6422, 0.1019], ["Ga", 0.7242, 0.4902, 0.129], ["O", 0.8812, 0.3501, 0.9075], ["Ga", 0.2683, 0.0826, 0.5376], ["Ga", 0.2508, 0.7924, 0.7442], ["O", 0.6129, 0.9906, 0.188], ["Al", 0.2647, 0.3646, 0.4856], ["O", 0.9873, 0.9251, 0.9992], ["O", 0.1908, 0.0627, 0.6816], ["Ga", 0.5244, 0.2761, 0.091], ["O", 0.8441, 0.7122, 0.8315], ["O", 0.3565, 0.9131, 0.7573], ["Ga", 0.2526, 0.3062, 0.9717], ["O", 0.6315, 0.2258, 0.9724], ["Ga", 0.2566, 0.5666, 0.8789], ["Ga", 0.603, 0.1044, 0.8773], ["O", 0.4889, 0.8023, 0.5494], ["O", 0.8733, 0.7512, 0.3997], ["O", 0.481, 0.611, 0.9968], ["O", 0.9651, 0.1707, 0.5406], ["Ga", 0.666, 0.8758, 0.865], ["Ga", 0.5307, 0.7015, 0.2708], ["O", 0.0199, 0.6625, 0.9712], ["O", 0.163, 0.2201, 0.07], ["O", 0.4328, 0.5784, 0.2375], ["O", 0.9261, 0.5082, 0.714], ["O", 0.7123, 0.5215, 0.5638], ["O", 0.2514, 0.5613, 0.0479], ["O", 0.3852, 0.773, 0.3238], ["Ga", 0.3379, 0.8058, 0.4751], ["Ga", 0.8842, 0.0347, 0.9382], ["O", 0.2715, 0.2439, 0.5799], ["O", 0.9963, 0.0646, 0.8205], ["O", 0.758, 0.8445, 0.9998], ["O", 0.2471, 0.9318, 0.4594], ["O", 0.4101, 0.1278, 0.0782], ["O", 0.0159, 0.5587, 0.4698], ["Ga", 0.727, 0.9714, 0.5775], ["O", 0.3995, 0.556, 0.7799], ["Ga", 0.8025, 0.2677, 0.2784], ["Ga", 0.3011, 0.8343, 0.197], ["Ga", 0.8496, 0.7, 0.0016], ["O", 0.0595, 0.2875, 0.7228], ["Ga", 0.867, 0.9126, 0.3748], ["O", 0.5414, 0.1541, 0.4301], ["O", 0.5792, 0.4306, 0.3635], ["Al", 0.8696, 0.767, 0.5527], ["O", 0.878, 0.9145, 0.5518], ["O", 0.1017, 0.8419, 0.7879], ["O", 0.2425, 0.0147, 0.9429], ["O", 0.0335, 0.9097, 0.3313], ["O", 0.2381, 0.4477, 0.6203], ["O", 0.8833, 0.1489, 0.0454], ["O", 0.3773, 0.3536, 0.0656], ["Ga", 0.8014, 0.2201, 0.5263], ["O", 0.8016, 0.5376, 0.2721], ["Ga", 0.5252, 0.2883, 0.3613], ["Ga", 0.0504, 0.2264, 0.4124], ["Ga", 0.9984, 0.8823, 0.1648], ["Ga", 0.7915, 0.6048, 0.7201], ["O", 0.7983, 0.3452, 0.4193], ["O", 0.5589, 0.7523, 0.8492], ["O", 0.7526, 0.5823, 0.012], ["Ga", 0.3229, 0.0715, 0.8028], ["Ga", 0.0494, 0.5692, 0.6247], ["O", 0.2924, 0.7273, 0.887], ["Ga", 0.9145, 0.6491, 0.2868], ["O", 0.7853, 0.1389, 0.3664], ["O", 0.3761, 0.3483, 0.3798], ["Ga", 0.2485, 0.0808, 0.0971], ["O", 0.0621, 0.5755, 0.2414], ["O", 0.6377, 0.9164, 0.7014], ["O", 0.7467, 0.0308, 0.8561], ["Ga", 0.3363, 0.5728, 0.6269], ["Ga", 0.4197, 0.5044, 0.0962], ["O", 0.9715, 0.2394, 0.2687], ["Ga", 0.2249, 0.3235, 0.726], ["O", 0.1228, 0.3609, 0.4097], ["O", 0.7013, 0.1194, 0.6047], ["Ga", 0.5334, 0.1641, 0.6025], ["O", 0.6238, 0.7627, 0.1686], ["O", 0.2943, 0.9838, 0.2309], ["Ga", 0.6556, 0.4048, 0.6525], ["O", 0.5468, 0.9709, 0.9394], ["Ga", 0.4276, 0.504, 0.3814], ["O", 0.5993, 0.2261, 0.2295], ["O", 0.734, 0.7217, 0.6163], ["O", 0.6934, 0.9433, 0.4177], ["Ga", 0.4363, 0.7585, 0.9587], ["O", 0.63, 0.6493, 0.3874], ["O", 0.8399, 0.9357, 0.2131], ["Ga", 0.4849, 0.9918, 0.0863], ["Al", 0.1162, 0.5067, 0.3715], ["O", 0.7916, 0.3117, 0.665], ["O", 0.2731, 0.7202, 0.6002], ["O", 0.2646, 0.5258, 0.4182], ["Ga", 0.6397, 0.0707, 0.3298], ["O", 0.4666, 0.5708, 0.5334], ["O", 0.1536, 0.7887, 0.1504], ["O", 0.6634, 0.5157, 0.7764], ["O", 0.9147, 0.7398, 0.1549], ["O", 0.0953, 0.0417, 0.1719], ["Ga", 0.4801, 0.9175, 0.6556]]}, "run_times": ["r²SCAN and HSE06 on the channel's crystal in our DFT code (4 atoms): 11 s on 16 vCPUs (Intel Xeon).", "melt, quench and vibrations of the glass with PET-MAD, 6 runs (125 atoms): 2,692 to 2,818 s each on 4 vCPUs (AMD EPYC).", "r²SCAN relaxation of the glass in our DFT code, 6 runs (125 atoms): 127 to 565 s each on 16 vCPUs (AMD EPYC, Intel Xeon).", "levels of the glass in our DFT code, once with HSE06 and twice with dielectric-dependent PBE0, 6 runs (125 atoms): 370 to 1,237 s each on 16 vCPUs (AMD EPYC, Intel Xeon).", "melt and quench of the insulator on the channel with PET-MAD, 10 runs (307 atoms): 1,261 to 2,136 s each on 16 vCPUs (AMD EPYC).", "r²SCAN relaxation of the stack in our DFT code, 10 runs (397 atoms): 317 to 622 s each on 16 vCPUs (AMD EPYC, Intel Xeon)."]}